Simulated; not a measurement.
{"formula": "SrAu2Ge2", "space_group": "I4/mmm", "property": "optical response and colour of a metal", "method": {"name": "r²SCAN", "program": "dft", "known_error": "In our tests on 21 metals, its reflectance near 633 nm missed the measured one by 4 percentage points in the median, but by 19 to 28 in copper, TiN and AuAl₂, and in an earlier test by 38 in VN."}, "notes": ["The spectrum is that of independent particles, without local fields or spin–orbit coupling. The free electrons' damping isn't calculated, but taken as 0.1 eV. The transitions between bands are smeared by 0.1 eV, and their lifetimes, which would smooth peaks and dips, are left out.", "A reflectance is a flat surface's at normal incidence, and the colour is that of its mirror reflection in daylight. They and ε are means over polarisations. The film is free-standing and has that mean ε, and the sunlight is AM1.5G. The sphere is far smaller than the wavelength, and a value for a range is a mean over photon energy. The dip is the lowest clear local minimum from 390 to 750 nm, and its place is only rough.", "r²SCAN puts the filled d bands of Au too high, so any transitions from them begin too low, in a true metal by some tenths of an eV.", "The lowest plasmon is taken as the first energy at which ε₁ rises through zero with an ε₂ under 2, or under 5 if that zero is sharp. The strongest peak of energy loss can lie far higher. Over 8 eV ε₁ often grazes zero, so the plasmon can be many eV wide, and another zero could have counted. Its energy hasn't been tested against measurement."], "values": {"unscreened_plasma_energy_of_free_electrons_eV": 5.79, "least_unscreened_plasma_energy_over_polarisations_eV": 5.17, "polarisation_of_plasmon_and_onset": "along c", "lowest_plasmon_eV": 13.95, "interband_onset_eV": null, "reflectance_percent": {"450 nm": 52, "550 nm": 46, "633 nm": 43, "650 nm": 43}, "permittivity_at_633_nm": {"ε1": 6.1, "ε2": 12}, "dip_in_reflectance": {"wavelength_nm": 620, "reflectance_percent": 42}, "interband_ε2": {"0.5 eV": 19, "0.75 eV": 17, "1 eV": 11, "1.25 eV": 8.1, "1.5 eV": 7.1, "2 eV": 12, "3 eV": 16, "5 eV": 6.1}, "colour_CIELAB": {"L*": 74, "a*": -2, "b*": -7, "C*": 7}, "sunlight_absorbed_by_an_opaque_piece_percent": 43, "daylight_through_a_10_nm_film_percent": 29, "width_of_hyperbolic_range_eV": 0.0, "absorption_of_a_small_sphere_in_water_um2_per_um3": {"400 to 700 nm": 15, "700 to 1350 nm": 8.7}, "mean_interband_ε2_from_800_to_2500_nm": 12}, "structure": {"cell": {"a": 4.549, "c": 10.364}, "sites": [["Sr", "2a", 0, 0, 0], ["Au", "4d", 0, 0.5, 0.25], ["Ge", "4e", 0, 0, 0.3789]], "relaxed_in": "r²SCAN", "starting_structure": "a measured one from the Crystallography Open Database"}, "ground_state": {"method": "r²SCAN", "program": "dft", "energy_above_hull_meV_per_atom": 0, "magnetic_order": "none"}, "notes_on_the_results": {"notes": ["The free electrons' plasma energy is 5.79 eV (5.2 across c and 6.9 along c). The plasmon is given for light polarised along c, where the crystal conducts best. That polarisation's ε₁ first rises through zero at 4.82 eV, but with an ε₂ of 4.7 that is too damped to count as a plasmon. With such a loss a zero counts only if its width is under a fifth of its energy, and this one's width is 2.46 eV. The lowest zero that is sharp, or has little loss, is the plasmon at 13.95 eV.", "Up to 8 eV, the mean ε₂ of the transitions between bands has a local peak of 20 at 2.6 eV. For light polarised along c, the ε₂ of the transitions between bands is already over 1 at 0.3 eV, the lowest energy that is looked at, so no onset is given. A clear window, in which it stays under 1 just above the plasmon, is looked for only where the plasmon lies under 5 eV.", "At 633 nm, by axis, ε is 9.8 + 14i across c and −1.4 + 8.0i along c.", "Between 0.5 and 5 eV, a small sphere of it in water absorbs with its most prominent peak at 1.87 eV, where its cross-section for each volume is 15 μm² per μm³ and ε is −3.8 + 6.7i for the polarisation that absorbs most. By 5 eV that cross-section has risen further, to 71. The sphere's plasmon needs ε₁ near −3.5 and a small ε₂.", "From 1.38 eV to 2.88 eV, ε₁ is negative for one polarisation and positive for another, and that is the widest of several such stretches. But to count as hyperbolic it has to be larger in size than ε₂ in both, and no such range is 0.05 eV wide. Within that stretch it comes nearest at 1.76 eV, where ε is 9.5 + 10i across c and −7.3 + 6.5i along c."]}, "run_times": {"this_property": ["r²SCAN single point with independent-particle optics (5 atoms, 600 k-points, 37 empty bands): 4.2 min on 4 vCPUs (AMD EPYC)."]}}